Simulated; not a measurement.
{"formula": "Mo3Si", "space_group": "Pm-3n", "property": "the elastic constants, and the bulk, shear and Young's moduli", "method": {"name": "small strains, starting from the crystal as relaxed in vdW-DF2", "program": "VASP 6.6.1", "run_in": "vdW-DF2", "as_run": ["VASP strained the relaxed crystal, in vdW-DF2."], "in_general": "The cell is strained slightly along each independent direction, its atoms are relaxed, and the elastic constants are read from the stresses, in the ground state's own method and magnetic order. The moduli are Hill's means for a dense polycrystal at 0 K. They say how a perfect crystal gives at first, and nothing of when it yields or breaks. Our DFT code, VASP or ABINIT gives the forces and stresses, and our own scripts fit the constants to them. Outside our DFT code they also relax the atoms, and they correct VASP's stress for its cutoff."}, "notes": ["VASP strained the relaxed crystal, in vdW-DF2."], "structure": {"cell": {"a": 5.005}, "sites": [["Mo", "6c", 0.25, 0, 0.5], ["Si", "2a", 0, 0, 0]], "relaxed_in": "vdW-DF2", "starting_structure": "a measured one from the Crystallography Open Database"}, "values": {"bulk_modulus_in_GPa": 212, "shear_modulus_in_GPa": 106, "Young's_modulus_in_GPa": 273}, "notes_on_the_results": {"notes": ["Elastic constants in GPa (atoms relaxed under strains of about 2%): C₁₁ = 393, C₁₂ = 121, C₄₄ = 90.2.", "A polycrystal, by Hill's mean: bulk modulus 212 GPa, shear modulus 106 GPa, Young's modulus 273 GPa, Poisson's ratio 0.28."]}, "run_times": {"this_calculation": ["The learned potential PET-OMat, finite-difference Hessian to precondition DFT's relaxation, 2 runs (8 atoms): 9 s each on 4 vCPUs (AMD EPYC).", "VASP, vdW-DF2 relaxation in a fixed cell for the elastic constants, 2 runs (8 atoms, 14×14×14 k-mesh): 13 min (2 steps) and 16 min (3 steps) on 16 vCPUs (AMD EPYC).", "Together these used 7.7 vCPU-hours."]}}